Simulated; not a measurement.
{"formula": "Ti4In", "space_group": "Immm", "property": "magnetic moments under pressure", "method": {"name": "r²SCAN, from cells of slightly less and more volume with the shape and atoms relaxed, at 0 K", "program": "dft", "known_error": "In our tests of r²SCAN on three strongly magnetic metals, the net moment's fall with pressure was within 12% of the measured one in two of them, but three times too small in YFe₂, and in 29 crystals whose d ln m/d ln V was 1 or more, another meta-GGA found no magnetic order in half, and typically differed by a factor of two in the rest."}, "notes": ["The remaining notes are on the crystal's structure and ground state.", "r²SCAN can give a metal moments that are too large, or that the real one lacks, and can choose the wrong order."], "values": {"log_moment_slope_with_log_volume": 3.03, "hydrostatic_bulk_modulus_GPa": 106}, "structure": {"cell": {"a": 2.978, "b": 4.23, "c": 14.511}, "sites": [["Ti", "4i", 0, 0, 0.2083], ["Ti", "4i", 0, 0, 0.3974], ["In", "2a", 0, 0, 0]], "relaxed_in": "r²SCAN", "starting_structure": "a calculated one from the Alexandria database"}, "ground_state": {"method": "r²SCAN", "program": "dft", "energy_above_hull_meV_per_atom": 48, "magnetic_order": "antiferromagnetic"}, "notes_on_the_results": {"notes": ["With 2% less and more volume (steps of 0.02 in ln V), and the shape and atoms relaxed, in the same magnetic order, the pressure changes by +2.20 and −2.03 GPa, which is a bulk modulus of 106 GPa. Each 1% of volume changes a by 0.25%, b by 0.46% and c by 0.29%.", "The integral of the spin density's size, which is 0.54 μB per atom, changes by −6.03% when squeezed and by +6.07% when stretched, so d ln m/d ln V is 3.03."]}, "run_times": {"this_property": ["r²SCAN relaxation in a fixed cell, 9 runs (10 atoms, 480 k-points, spin-polarised): from 28 s to 42 s (both of those: 3 steps) on 16 vCPUs, summing to 5.0 min."]}}